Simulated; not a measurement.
{"formula": "Na2LiTlF6", "space_group": "P2_1/c", "property": "spin–orbit splittings at the band edges", "method": {"name": "r²SCAN with spin–orbit coupling", "program": "dft", "known_error": "In our tests on 11 semiconductors with no atom heavier than tellurium, r²SCAN's split-off energies were typically 5% under the measured ones (in Carrier and Wei, arXiv:cond-mat/0403409), while its gaps are usually too narrow, and its spin splittings have had only one test against measurement (Sakano et al., arXiv:1205.3005)."}, "notes": ["The bands, and so the gap, were made self-consistent with spin–orbit coupling, with no atom moved.", "The crystal has an inversion, which with time reversal keeps every level twofold, so no band's spins are split.", "Coordinates of k are in the reciprocal axes of the conventional cell.", "The remaining notes are on the crystal's structure and ground state.", "The gap of a halide in r²SCAN is typically 25 to 35% too narrow, by our tests."], "structure": {"cell": {"a": 5.465, "b": 5.669, "c": 9.528, "beta": 122.05}, "sites": [["Na", "4e", 0.2109, 0.0651, 0.7411], ["Li", "2a", 0, 0, 0], ["Tl", "2d", 0.5, 0, 0.5], ["F", "4e", 0.1198, 0.2073, 0.4358], ["F", "4e", 0.2198, 0.694, 0.4268], ["F", "4e", 0.3796, 0.058, 0.246]], "relaxed_in": "r²SCAN", "starting_structure": "a calculated one from the Alexandria database"}, "values": {"r²SCAN_gap_without_the_coupling_eV": 4.19, "r²SCAN_gap_with_the_coupling_eV": 4.17, "valence_top_at": "zone-boundary point k = (0.5, 0.5, −0.5)", "conduction_bottom_at": "Γ", "valence_spin_splitting_meV": 0, "valence_spin_splitting_coefficient_α_eV_Å": 0, "conduction_spin_splitting_meV": 0, "conduction_spin_splitting_coefficient_α_eV_Å": 0}, "ground_state": {"method": "r²SCAN", "program": "dft", "energy_above_hull_meV_per_atom": 28, "magnetic_order": "none"}, "notes_on_the_results": {"notes": ["Without the coupling, neither edge is a threefold level that lies clear of the other bands, so no split-off energy is given."]}, "run_times": {"this_property": ["r²SCAN+SOC single point with band energies (20 atoms, 36 k-points, with a search for the band edges over many further k-points): 14 s on 16 vCPUs (Intel Xeon)."]}}